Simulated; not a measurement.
{"formula": "MgPo2", "space_group": "Pa-3", "property": "relaxed structure and formation energy", "method": {"name": "r²SCAN+rVV10", "program": "our DFT code", "known_error": "On compounds with a large volume per atom in our tests, it missed measured formation enthalpies by 0.06 eV per atom and volumes by 1.7% on average."}, "notes": ["A learned potential took the relaxation's first steps, and DFT finished it. No distortion of lower symmetry was looked for, except any that an order of spins or orbitals brings, so the crystal may be unstable against one.", "The values with spin–orbit coupling rest on a further run, with no atom moved. All the others leave it out. In our tests on six compounds, our DFT code and VASP differed by 0.01 eV per atom on average in the coupling's effect on the formation energy.", "The hull is built from a list of measured and predicted phases of these elements, in the same method. Most of those were relaxed by a learned potential and then loosely by DFT, which in a few left the potential's cell as it was.", "Without spin–orbit coupling, which lowers free atoms of Tl, Pb, Bi and Po, the cohesive energy is too high.", "The density takes Po's mass number as 209.", "Our list of phases has no other structure of this formula, so none was compared.", "Nearly all the compounds of Po from which the hull is built are copies of like elements' compounds, so a missing competing phase is likelier than usual.", "Polonium has no stable isotope, so this crystal is radioactive.", "Its two gaps alone don't show whether spin–orbit coupling has inverted the bands.", "Without spin–orbit coupling, the gap in r²SCAN+rVV10 of a compound of Pb, Bi or Po can be far wider than the real one, as it is in PbTe and Bi₂Te₃.", "With spin–orbit coupling a gap in r²SCAN+rVV10 is usually too narrow, unless the bands are inverted, so it needn't be nearer the real one than the gap without."], "values": {"formation_energy_eV_per_atom": -0.49, "energy_above_hull_meV_per_atom": 7, "cohesive_energy_eV_per_atom": 2.72, "band_gap_eV": 1.04, "gap_is_direct": false, "least_direct_gap_eV": 1.07, "density_g_per_cm3": 7.65, "volume_Å3_per_atom": 32.02, "magnetic_order": "none", "formation_energy_with_spin_orbit_eV_per_atom": -0.407, "band_gap_with_spin_orbit_eV": 0.47, "least_direct_gap_with_spin_orbit_eV": 0.47, "dimensions_of_bonding": 3, "is_polar": false, "nearest_neighbours_Å": {"Po–Po": 2.96, "Mg–Po": 3.03}, "neighbours": {"Mg": "6 Po at 3.03 Å [octahedron, angles 85 to 95°]", "Po": "1 Po at 2.96 Å and 3 Mg at 3.03 Å"}, "lowest_mixture_of_other_formulas": [{"formula": "MgPo", "space_group": "P6_3mc", "share_of_atoms": 0.667, "formation_energy_eV_per_atom": -0.733, "structure_is_by_analogy": true}, {"formula": "Po", "space_group": "P3_221", "share_of_atoms": 0.333, "formation_energy_eV_per_atom": -0.024, "lies_below_the_elements_reference": true, "structure_is_by_analogy": true}], "energy_above_that_mixture_meV_per_atom": 7}, "structure": {"cell": {"a": 7.27}, "sites": [["Mg", "4a", 0, 0, 0], ["Po", "8c", 0.3825, 0.3825, 0.3825]], "relaxed_in": "r²SCAN+rVV10", "before_relaxation": {"source": "a guess, made by putting other elements into another crystal's structure, with its cell estimated from like compounds, by learned potentials and a fit to DFT's volumes", "space_group": "Pa-3", "cell": {"a": 7.319}, "sites": [["Mg", "4a", 0, 0, 0], ["Po", "8c", 0.3827, 0.3827, 0.3827]]}}, "notes_on_the_results": {"notes": ["The formation energy is relative to hcp Mg and simple cubic Po.", "The relaxed crystal is itself among the listed phases, one built by analogy with a form of MgTe₂.", "No moments survive from a start with parallel spins.", "The band gap is indirect, from a point near k = (0.42, 0, 0) to Γ. The least direct gap lies at Γ. Here k is in the reciprocal axes of the conventional cell."]}, "run_times": {"relaxation_and_ground_state": ["The learned potential PET-MAD, first guess at the structure, which DFT may not use (12 atoms): 13 s on 4 vCPUs (Intel Xeon).", "Our DFT code, r²SCAN+rVV10 single point, 3 runs (12 atoms): from 10 s (3×3×3 k-mesh) to 30 s (32 k-points, spin-polarised) on 4 vCPUs, summing to 64 s.", "Our DFT code, r²SCAN+rVV10 relaxation (12 atoms, 32 k-points, 6 steps): 2.0 min on 4 vCPUs (Intel Xeon).", "Our DFT code, r²SCAN+rVV10 single point with band energies, 3 runs (12 atoms, 32 k-points): from 33 s (bands at 13 k-points) to 51 s (bands at 7 k-points) on 4 vCPUs (Intel Xeon), summing to 2.1 min.", "Our DFT code, r²SCAN+rVV10+SOC single point with band energies, 2 runs (12 atoms, 3×3×3 k-mesh): 91 s (bands at 11 k-points) and 7.9 min (with a search for the band edges over many further k-points) on 16 vCPUs (Intel Xeon).", "Together these used 2.9 vCPU-hours."]}}